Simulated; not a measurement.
{"formula": "Nd3MnAlS7", "space_group": "P6_3", "property": "band gap", "method": {"name": "HSE06, without phonons or spin–orbit coupling", "program": "our DFT code", "known_error": "In our tests on eight chalcogenides of divalent manganese, HSE06 missed the measured gap by 0.3 eV on average, and was about 1 eV too narrow in the one oxide."}, "notes": ["HSE06's band edges were sought on its k-mesh, at points where the ground state's bands lie at or near their edges, and where its own levels pointed to a narrower gap. So a place that symmetry doesn't fix is usually taken from those bands, and is only rough.", "Real 4f levels can lie within the gap, and absorb light below it.", "Excitations within a partly filled d shell can absorb light far below this gap.", "Coordinates of k are in the reciprocal axes of the conventional cell.", "The remaining notes are on the crystal's structure and ground state.", "Nd is calculated as trivalent, with its 4f electrons held in the core, so their moment and levels are left out. Its PAW file is pslibrary's, regenerated with an added f projector that was set by agreement with VASP.", "r²SCAN can choose the wrong magnetic order, or give one to a crystal that really has none."], "structure": {"cell": {"a": 10.009, "c": 6.146}, "sites": [["Nd", "6c", 0.1466, 0.3774, 0], ["Mn", "2a", 0, 0, 0.3016], ["Al", "2b", "1/3", "2/3", 0.4213], ["S", "2b", "1/3", "2/3", 0.783], ["S", "6c", 0.0951, 0.2373, 0.565], ["S", "6c", 0.0981, 0.5776, 0.2735]], "relaxed_in": "r²SCAN", "starting_structure": "a calculated one from the Materials Project"}, "values": {"band_gap_eV": 2.88, "gap_type": "indirect", "valence_top_at": "A", "conduction_bottom_at": "near k = (0.3, 0.35, 0.41)", "least_direct_gap_eV": 2.99, "least_direct_gap_at": "near k = (0.29, 0.08, 0.44)"}, "ground_state": {"method": "r²SCAN", "program": "our DFT code", "energy_above_hull_meV_per_atom": 0, "band_gap_eV": 1.93, "magnetic_order_without_4f_moments": "antiferromagnetic"}, "run_times": {"this_property": ["Our DFT code, HSE06 single point with band energies (24 atoms, 16 k-points, bands at 2 k-points, spin-polarised): 7.1 min on 16 vCPUs (AMD EPYC)."]}}